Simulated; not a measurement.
{"formula": "In4SeS5", "space_group": "Pmmn", "property": "Seebeck coefficient against doping and temperature", "of": {"carriers": "holes"}, "method": {"name": "Boltzmann equation at a constant relaxation time, on HSE06's bands with spin–orbit coupling, as our own script fitted them to its levels and r²SCAN's", "program": "The DFT code and BoltzTraP2 26.3.1", "known_error": "In our tests on 16 doped crystals with gaps under 1 eV in r²SCAN, it missed 66 measured coefficients by 20 μV/K in the median, and nine in ten by under 70. Our checks add no k-points between the lines that a note describes, so a value can occasionally be off by several times what they show, above all where many bands cross near an edge, as in a supercell."}, "notes": ["Each mass is that of one parabolic band with as many holes and the same conductivity or Seebeck coefficient.", "The values without an axis are for grains of all orientations side by side.", "While one sign of carrier conducts, the coefficient depends on how the relaxation time changes with energy, and not on its length. The second set of values has scattering in proportion to the density of states, which in doped crystals missed measurements by more, nearly always falling short, and sometimes had the wrong sign.", "The highest power factor is sought among the dopings of 10¹⁷ to 10²¹ per cm³ that give the coefficient the carriers' own sign, and leave the Fermi level within 0.5 eV of the gap.", "Doping only moves the Fermi level in the static crystal's bands, which is crude at 10²¹ per cm³. Phonon drag and polarons are left out, and whether the crystal can be so doped or so heated isn't calculated."], "caution": "The crystal's structure or ground state is in some doubt; see the notes after the results.", "structure": {"origin_choice": 2, "cell": {"a": 7.76, "b": 10.235, "c": 6.12}, "sites": [["In", "4e", 0.25, 0.5095, 0.0135], ["In", "4f", 0.0015, 0.25, 0.5058], ["Se", "2a", 0.25, 0.25, 0.7854], ["S", "2b", 0.25, 0.75, 0.2382], ["S", "8g", 0.004, 0.5639, 0.7522]], "relaxed_in": "r²SCAN+rVV10", "starting_structure": "a calculated one from the Alexandria database"}, "values": {"net_doping_per_cm3": [1e+18, 1e+19, 1e+20, 1e+21], "seebeck_coefficient_microvolt_per_K": {"300 K": [542, 346, 168, 59], "600 K": [654, 457, 265, 109], "900 K": [713, 520, 325, 148]}, "seebeck_coefficient_with_scattering_by_density_of_states_microvolt_per_K": {"300 K": [479, 283, 108, -10], "600 K": [579, 381, 189, 35], "900 K": [466, 441, 248, 77]}, "seebeck_coefficient_by_axis_microvolt_per_K": {"a": {"300 K": [577, 380, 192, 31], "600 K": [656, 458, 262, 82], "900 K": [693, 516, 320, 145]}, "b": {"300 K": [532, 335, 156, 48], "600 K": [635, 437, 245, 87], "900 K": [690, 495, 299, 120]}, "c": {"300 K": [591, 395, 217, 94], "600 K": [721, 523, 329, 158], "900 K": [772, 579, 382, 194]}}, "conductivity_over_relaxation_time_1e18_per_ohm_m_s": {"300 K": [0.032, 0.31, 2.8, 18], "600 K": [0.022, 0.22, 2.1, 15], "900 K": [0.017, 0.17, 1.6, 13]}, "conductivity_over_relaxation_time_by_axis_1e18_per_ohm_m_s": {"a": {"300 K": [0.0066, 0.067, 0.68, 4.6], "600 K": [0.0054, 0.054, 0.52, 3.5], "900 K": [0.004, 0.039, 0.38, 2.9]}, "b": {"300 K": [0.077, 0.76, 6.5, 33], "600 K": [0.048, 0.47, 4.4, 27], "900 K": [0.032, 0.32, 3.0, 22]}, "c": {"300 K": [0.012, 0.12, 1.3, 15], "600 K": [0.014, 0.14, 1.4, 15], "900 K": [0.014, 0.14, 1.4, 14]}}, "undoped_seebeck_coefficient_microvolt_per_K": {"900 K": -570}, "undoped_seebeck_coefficient_with_scattering_by_density_of_states_microvolt_per_K": {"900 K": -684}, "undoped_seebeck_coefficient_by_axis_microvolt_per_K": {"a": {"900 K": -705}, "b": {"900 K": -448}, "c": {"900 K": -583}}, "undoped_conductivity_over_relaxation_time_1e18_per_ohm_m_s": {"900 K": 0.0029}, "undoped_conductivity_over_relaxation_time_by_axis_1e18_per_ohm_m_s": {"a": {"900 K": 0.0027}, "b": {"900 K": 0.0033}, "c": {"900 K": 0.0028}}, "undoped_carriers_of_each_sign_per_cm3": {"900 K": 1.7e+16}, "fermi_level_below_the_valence_band_top_eV": {"300 K": [-0.1, -0.04, 0.03, 0.17], "600 K": [-0.27, -0.15, -0.03, 0.14], "900 K": [-0.47, -0.29, -0.11, 0.1]}, "conductivity_mass_in_electron_masses": {"300 K": [0.88, 0.9, 1.0, 1.6], "600 K": [1.3, 1.3, 1.3, 1.9], "900 K": [1.7, 1.7, 1.8, 2.2]}, "seebeck_mass_in_electron_masses": {"300 K": [1.5, 1.5, 1.6, 2.0], "600 K": [1.7, 1.7, 1.8, 2.0], "900 K": [1.9, 1.9, 1.9, 2.0]}, "highest_power_factor_over_relaxation_time_1e10_W_per_m_K2_s": {"300 K": 8.2, "600 K": 20, "900 K": 29}, "doping_at_that_power_factor_per_cm3": {"300 K": 2e+20, "600 K": 5e+20, "900 K": 7e+20}, "seebeck_coefficient_at_that_power_factor_microvolt_per_K": {"300 K": 135, "600 K": 154, "900 K": 169}, "gap_of_these_bands_eV": 1.27}, "ground_state": {"method": "r²SCAN+rVV10", "program": "dft", "energy_above_hull_meV_per_atom": 69, "magnetic_order": "none"}, "notes_on_the_results": {"notes": ["The bands are r²SCAN's, corrected by a fit to HSE06's own levels at 36 k-points. Near the edges the fit misses a point that is left out of it by about 6 meV, on average.", "The bands have a gap of 1.27 eV, against a gap of 0.82 eV in r²SCAN with spin–orbit coupling.", "Within 0.3 eV of their top, the valence bands have maxima at Γ (one valley) and at Γ (one valley, 0.18 eV lower).", "The sums count the calculated bands' states within 1.2 eV of the band edges, with BoltzTraP2's limit on the Fermi function's argument (fd._FD_XMAX) set to 60. For the second set, our script finds the mean squared velocity at each energy in bins of 0.005 meV, on up to eight randomly shifted k-meshes.", "BoltzTraP2 interpolated the bands from 527 k-points that symmetry leaves distinct, and misses further points near the edges by about 2 meV. The crystal's lattice planes lie up to 10.2 Å apart, so each k-point near a band edge was put on a line of 16 across the zone, at right angles to those planes. As a check, the sums were repeated with lines of half as many, and with a Fourier series that is smoother from one line to the next, each time with other random shifts. That changes the given tables of Seebeck coefficients and conductivities by 3% or less, with a coefficient's size taken as at least 86 μV/K and at most 500.", "At 900 K and light doping, the undoped crystal's own electrons and holes shrink the second set's values. Those values then hang on the gap.", "The undoped values hang on the gap, and the coefficient above all on the assumption that electrons and holes have the same relaxation time. At 900 K they hold only for a perfect crystal, since a real one's defects can outnumber so few carriers. At 300 and 600 K so few carriers cross the gap that they aren't given.", "The remaining notes are on the crystal's structure and ground state.", "At its size, the gap in r²SCAN+rVV10 is typically 20 to 40% too narrow, by our tests, and can be under half the real one."]}, "run_times": {"this_property": ["r²SCAN single point, 2 runs (20 atoms): 10 s (24 k-points) and 25 s (72 k-points) on 4 vCPUs (Intel Xeon).", "r²SCAN single point with band energies, 2 runs (20 atoms, 48 k-points): 35 s (bands at 72 k-points) and 35 s (bands at 4 k-points) on 4 vCPUs.", "r²SCAN+SOC single point with band energies, 5 runs (20 atoms, 54 k-points): from 25 s (bands at 6 k-points) to 63 s (bands at 74 k-points) on 16 vCPUs (AMD EPYC), summing to 3.3 min.", "Gaussian-process model of a hybrid's correction to the bands, 3 runs: 2 s each on 4 vCPUs (AMD EPYC), summing to 6 s.", "HSE06+SOC single point with band energies, 5 runs (20 atoms, 12 k-points, bands at 6 k-points, light settings): 85 s to 1.8 min each on 32 vCPUs (AMD EPYC), summing to 7.8 min.", "r²SCAN+SOC single point with band energies, 6 runs (20 atoms, 54 k-points, bands at 70 k-points): 87 s to 11 min each on 16 vCPUs (Intel Xeon), summing to 23 min.", "BoltzTraP2, band interpolation and Boltzmann transport, 3 runs (20 atoms, 12 bands): from 9 s to 15 s (both of those: 527 irreducible k-points) on 4 vCPUs (AMD EPYC), summing to 37 s.", "BoltzTraP2, band interpolation and search for valleys (20 atoms, 12 bands, 113 irreducible k-points): 4 s on 4 vCPUs (AMD EPYC).", "Together these used 11 vCPU-hours."]}}